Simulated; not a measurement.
{"formula": "CsSnI3", "space_group": "Pnma", "property": "an insulator's quasiparticle gap, with spin–orbit coupling", "method": {"name": "G₀W₀ with spin–orbit coupling, starting from the crystal as relaxed in r²SCAN+rVV10", "program": "dft", "run_in": "G₀W₀ with spin–orbit coupling", "as_run": ["G₀W₀ from r²SCAN, by the DFT code, on the structure that r²SCAN+rVV10 relaxed in the DFT code, with the screening's full dependence on frequency and without phonons. Each band edge is then moved as spin–orbit coupling moves it in r²SCAN."], "by_quantity": ["band gap, least direct gap: G₀W₀ from r²SCAN, plus r²SCAN's shift by spin–orbit coupling"], "in_general": "One step of many-body perturbation theory corrects the band edges, usually r²SCAN's. With elements beyond Ni, each then moves as spin–orbit coupling moves it in r²SCAN. Excitons and phonons are left out. On 23 heavy-atom crystals it missed measured gaps by 0.2 eV on average and 0.9 at worst, mostly too wide. Beyond those, CsF's was 0.8 too narrow. Copper's filled d levels make gaps about 1 eV too narrow, probably partly because our basis is incomplete. The DFT code calculates the quasiparticle levels, and r²SCAN's with and without the coupling. Our own scripts extrapolate the first in plane waves and k-points, interpolate them onto the crystal's denser bands, and add the coupling's effect.", "caveats": ["No parameter was fitted to measurement, but r²SCAN is G₀W₀'s usual start here because it came nearest to measured gaps in tests, which may have included this crystal.", "Two forms have this group. This is the black perovskite, and the yellow form is calculated apart."]}, "notes": ["G₀W₀ from r²SCAN, by the DFT code, on the structure that r²SCAN+rVV10 relaxed in the DFT code, with the screening's full dependence on frequency and without phonons. Each band edge is then moved as spin–orbit coupling moves it in r²SCAN."], "values": {"band_gap_by_G₀W₀_plus_r²SCAN's_shift_by_spin–orbit_coupling_in_eV": 1.22, "least_direct_gap_by_G₀W₀_plus_r²SCAN's_shift_by_spin–orbit_coupling_in_eV": 1.22, "excess_of_the_least_direct_gap_over_the_band_gap_by_G₀W₀_plus_r²SCAN's_shift_by_spin–orbit_coupling_in_eV": 0}, "structure": {"cell": {"a": 8.816, "b": 12.326, "c": 8.381}, "sites": [["Cs", "4c", 0.07, 0.25, 0.526], ["Sn", "4a", 0, 0, 0], ["I", "4c", 0.0018, 0.25, 0.0623], ["I", "8d", 0.1992, 0.5311, 0.3055]], "relaxed_in": "r²SCAN+rVV10", "starting_structure": "a calculated one from the Materials Project"}, "notes_on_the_results": {"notes": ["Band gap in G₀W₀, with spin–orbit coupling: 1.22 eV, direct, at Γ. Without the coupling the band gap is 1.53 eV. The steps and the error that follow are of that gap.", "In r²SCAN without rVV10, G₀W₀'s two edge states lie 0.82 eV apart. With bare exact exchange in place of r²SCAN's exchange and correlation they would lie 4.6 eV apart, so screening takes back 3.1 eV. The quasiparticles' weights Z are 0.76 at the top and 0.76 at the bottom.", "Convergence: 16 k-points, with the screening and the empty bands cut off at 100 eV, give an unconverged 1.32 eV. Extrapolating the mesh, from 8 and 16 points, changes that by +0.05 eV. Extrapolating the basis, by runs with harder PAW files and cutoffs of up to 260 eV on a coarser mesh, and by a remainder that is fitted to higher cutoffs in small cells, changes it by +0.16 eV. The numerical error is about ±0.07 eV, mostly from the basis."], "on_the_method": {"caveats": ["The numerical error is about ±0.07 eV, mostly from the basis."], "uncertainty_of_the_calculation": {"band gap": "0.07 eV"}}}, "run_times": {"this_calculation": ["G₀W₀@r²SCAN quasiparticle energies with their ground state, 3 runs (20 atoms): from 52 s (4 k-points, 2,216 bands, 100 eV screening cutoff) to 3.5 min (1 k-point, 4,547 bands, 165 eV screening cutoff) on 16 vCPUs, summing to 5.5 min.", "G₀W₀@r²SCAN quasiparticle energies with their ground state, 3 runs (20 atoms): from 53 s (8 k-points, 2,216 bands, 100 eV screening cutoff) to 2.7 min (1 k-point, 8,834 bands, 260 eV screening cutoff) on 60 vCPUs (AMD EPYC), summing to 5.0 min.", "G₀W₀@r²SCAN quasiparticle energies with their ground state (20 atoms, 1 k-point, 2,216 bands, 100 eV screening cutoff): 52 s on 4 vCPUs (Intel Xeon).", "r²SCAN+rVV10 single point with band energies, 2 runs (20 atoms, 24 k-points, bands at 1 k-point): 22 to 44 s each on 4 vCPUs (Intel Xeon).", "r²SCAN single point (20 atoms, 18 k-points): 28 s on 4 vCPUs (Intel Xeon).", "r²SCAN single point (20 atoms, 54 k-points): 12 s on 16 vCPUs (AMD EPYC).", "r²SCAN single point with band energies, 5 runs (20 atoms, 24 k-points): from 10 s (bands at 10 k-points) to 22 s (bands at 52 k-points) on 16 vCPUs, summing to 65 s.", "r²SCAN+SOC single point with band energies (20 atoms, 24 k-points, with a search for the band edges over many further k-points): 43 s on 16 vCPUs (AMD EPYC).", "Together these used 7.2 vCPU-hours."]}}